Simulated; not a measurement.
{"formula": "Pt5GaP", "space_group": "P4/mmm", "property": "surface energy and work function", "of": {"face": "(1 0 0)", "termination": "half a plane of Pt2Ga, with Pt3P at 1.96 Å beneath it as cut"}, "method": {"name": "r²SCAN on a slab", "program": "dft", "known_error": "In our r²SCAN tests, work functions were 0.2 eV too low on average and up to 0.7 (37 faces of 16 crystals), and five elements' mean surface energies within 21% of measurement; compounds' are untested."}, "notes": ["The surface stress is rough: in our test on one face of a metal, it went from 0.8 to 1.9 N/m with the mesh and the thickness.", "The cut leaves half of one plane on each side, and a face that ends in a whole plane can have very different values.", "The cut breaks 26.0 Pt–Pt (2.77 to 2.89 Å), 14.8 Pt–Ga (2.77 to 2.80 Å) and 7.4 Pt–P (2.43 Å) bonds per nm², for the two new faces together.", "The slab is bare and stoichiometric. A learned potential (PET-OMat) chose its cut and starting positions, from which r²SCAN relaxed it. A reconstruction may have been missed, and no other thickness was tried.", "The values leave out spin–orbit coupling."], "structure": {"cell": {"a": 3.913, "c": 6.888}, "sites": [["Pt", "1a", 0, 0, 0], ["Pt", "4i", 0, 0.5, 0.2903], ["Ga", "1c", 0.5, 0.5, 0], ["P", "1b", 0, 0, 0.5]], "relaxed_in": "r²SCAN", "starting_structure": "a calculated one from the Materials Project", "slab": {"atoms": 56, "thickness_A": 15.7, "surface_cell": {"a": 3.91, "b": 13.78, "gamma": 90.0}}}, "values": {"surface_energy_J_per_m2": 1.69, "work_function_eV": 4.93, "tensile_surface_stress_averaged_over_directions_N_per_m": 1.2, "outer_atoms_move_out_from_slab_middle_A": {"Pt": -0.17, "Ga": 0.16}}, "ground_state": {"method": "r²SCAN", "program": "dft", "energy_above_hull_meV_per_atom": 0, "magnetic_order": "none"}, "notes_on_the_results": {"notes": ["Another cut of this face gives 1.7 J/m², as the mean of its two sides."]}, "run_times": {"this_property": ["The learned potential PET-OMat, first guess at the structure, which DFT may not use (7 atoms): 11 s on 4 vCPUs (Intel Xeon).", "The learned potential PET-OMat, screening and relaxations of candidate slabs, 3 runs (at most 112 atoms): from 48 s (1 face) to 3.8 min (13 faces) on 16 vCPUs, summing to 5.7 min.", "r²SCAN relaxation in a fixed cell, 5 runs (cell with vacuum): from 31 s (28 atoms, 49 k-points, 4 steps) to 85 s (56 atoms, 30 k-points, 7 steps) on 16 vCPUs, summing to 4.9 min.", "r²SCAN single point, 8 runs: from 13 s (14 atoms, 10×10×10 k-mesh) to 1.9 min (56 atoms, 56 k-points, cell with vacuum) on 16 vCPUs, summing to 6.4 min.", "r²SCAN single point, 2 runs (7 atoms): 37 s (1,904 k-points) and 58 s (1,960 k-points) on 4 vCPUs (AMD EPYC).", "Together these used 4.7 vCPU-hours.", "These runs were for 5 cuts of its faces together."]}}